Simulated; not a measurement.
{"formula": "NaCaUCl6", "space_group": "P-31c", "property": "band gap", "method": {"name": "HSE06, without phonons or spin–orbit coupling", "program": "dft", "known_error": "We have no test on such magnets, and in our tests on four magnetic dioxides of actinides HSE06 missed the measured gap by 0.3 eV on average."}, "notes": ["Spin–orbit coupling, which is left out, splits a partly filled f shell, and may change this gap markedly.", "Coordinates of k are in the reciprocal axes of the conventional cell.", "The remaining notes are on the crystal's structure and ground state.", "The ground state's moments on uranium are the spins alone, without the orbital moments that spin–orbit coupling brings. The real moments on uranium, and their order, may be quite different, or they may vanish.", "r²SCAN+U can choose the wrong magnetic order, or give one to a crystal that really has none."], "caution": "The crystal's structure or ground state is in some doubt; see the notes after the results.", "values": {"band_gap_eV": 3.16, "gap_type": "direct", "valence_top_at": "M", "conduction_bottom_at": "M", "least_direct_gap_eV": 3.16, "band_gap_with_spin_orbit_eV": null, "sizes_of_the_largest_moments_within_atomic_spheres_μB": {"U": 2.72}}, "structure": {"cell": {"a": 7.077, "c": 12.137}, "sites": [["Na", "2b", 0, 0, 0], ["Ca", "2c", "1/3", "2/3", 0.25], ["U", "2d", "2/3", "1/3", 0.25], ["Cl", "12i", 0.0043, 0.3468, 0.1271]], "relaxed_in": "r²SCAN+U (U = 1 eV on uranium)", "starting_structure": "a calculated one from the Alexandria database"}, "ground_state": {"method": "r²SCAN+U", "program": "dft", "energy_above_hull_meV_per_atom": 43, "band_gap_eV": 2.44, "band_gap_with_spin_orbit_eV": 2.19, "magnetic_order": "ferromagnetic", "kind_of_order_is_decided_in_this_method": false}, "notes_on_the_results": {"notes": ["Both edges belong to the majority spin.", "The valence bands are as high at a point near k = (0.61, −0.28, 0.17), to within 0.01 eV.", "HSE06 with spin–orbit coupling isn't set up here for magnets. The change that the coupling makes in r²SCAN+U would leave a gap of 2.91 eV, but what it does to this partly filled shell there needn't hold in HSE06.", "The remaining notes are on the crystal's structure and ground state.", "The magnetic order is undecided, since the lowest states are too close to rank with confidence. The spins lie 7.1 Å or more apart and hardly couple, so they would be paramagnetic at all but the lowest temperatures.", "The gap depends on the order: in r²SCAN+U and on the same k-points, another state, with opposed spins and no net moment, has a gap that is 0.06 eV wider."]}, "run_times": {"this_property": ["HSE06 single point with band energies (18 atoms, 18 k-points, bands at 4 k-points, spin-polarised): 6.7 min on 16 vCPUs (Intel Xeon).", "HSE06 single point with band energies (18 atoms, 18 k-points, bands at 4 k-points, spin-polarised): 2.7 min on 32 vCPUs (Intel Xeon).", "PBEsol+U single point, 6 runs (18 atoms, 2×2×2 k-mesh, spin-polarised): 14 s to 5.4 min each on 4 vCPUs, summing to 19 min.", "PBEsol+U search for the lowest filling of the orbitals (18 atoms, 2×2×2 k-mesh, spin-polarised, light settings): 6.0 min on 4 vCPUs (Intel Xeon).", "Together these used 4.9 vCPU-hours."]}}